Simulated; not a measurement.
{"formula": "Ca2LaMg", "space_group": "I4/mmm", "property": "relaxed structure and formation energy", "method": {"name": "r²SCAN", "program": "dft", "known_error": "On alloys and other crystals with few anions or none in our tests, it missed measured formation enthalpies by 0.05 eV per atom and volumes by 1.5% on average. Its competing phases and elements may have used any of our builds. Put on one zero, their energies agreed within 0.13 meV per atom in nine of ten, but about one magnetic run in fifty ended in another state."}, "notes": ["A learned potential took the relaxation's first steps, and DFT finished it. No distortion of lower symmetry was looked for, except any that an order of spins or orbitals brings, so the crystal may be unstable against one.", "The hull is built from a list of measured and predicted phases of these elements, in the same method. Most of those were relaxed by a learned potential and then loosely by DFT, which in a few left the potential's cell as it was.", "The states at the Fermi level are averaged over about 0.1 eV.", "A label such as Ca1 counts that element's sites, in the structure's order.", "The formation energy is relative to fcc Ca, double hcp La and hcp Mg.", "Our list of phases has no other structure of this formula, so none was compared."], "caution": "Some of these results are doubtful; see the notes after them.", "values": {"formation_energy_eV_per_atom": -0.045, "energy_above_hull_meV_per_atom": 18, "cohesive_energy_eV_per_atom": 2.5, "band_gap_eV": 0.0, "states_at_fermi_level_per_eV_per_atom": 0.58, "unenhanced_sommerfeld_coefficient_mJ_per_K2_per_mol_of_atoms": 1.36, "density_g_per_cm3": 2.73, "volume_Å3_per_atom": 37.04, "magnetic_order": "antiferromagnetic", "kind_of_order_is_decided_in_this_method": true, "net_moment_μB_per_formula_unit": 0.0, "dimensions_of_bonding": 3, "is_polar": false, "nearest_neighbours_Å": {"Ca–Mg": 3.42, "La–Mg": 3.42, "Ca–La": 3.81}, "neighbours": {"Ca1": "4 La at 3.91 Å and 8 Ca (4 at 3.91 and 4 at 4.02 Å)", "Ca2": "4 Mg at 3.42 Å, 5 La (1 at 3.81 and 4 at 4.02 Å) and 4 Ca at 3.91 Å", "La": "4 Mg at 3.42 Å and 9 Ca (1 at 3.81, 4 at 3.91 and 4 at 4.02 Å)", "Mg": "4 Ca at 3.42 Å and 4 La at 3.42 Å"}, "lowest_mixture_of_other_formulas": [{"formula": "CaLaMg2", "space_group": "Fm-3m", "share_of_atoms": 0.429, "formation_energy_eV_per_atom": -0.12, "structure_is_from": "the Materials Project"}, {"formula": "Ca", "share_of_atoms": 0.393}, {"formula": "La4Mg", "space_group": "I4/mmm", "share_of_atoms": 0.179, "formation_energy_eV_per_atom": -0.065, "structure_is_from": "the Materials Project"}], "energy_above_that_mixture_meV_per_atom": 18}, "structure": {"cell": {"a": 5.678, "c": 18.38}, "sites": [["Ca", "4c", 0, 0.5, 0], ["Ca", "4e", 0, 0, 0.1463], ["La", "4e", 0, 0, 0.3538], ["Mg", "4d", 0, 0.5, 0.25]], "relaxed_in": "r²SCAN", "before_relaxation": {"source": "a calculated one from the Alexandria database", "space_group": "I4/mmm", "cell": {"a": 5.577, "c": 18.652}, "sites": [["Ca", "4c", 0, 0.5, 0], ["Ca", "4e", 0, 0, 0.1464], ["La", "4e", 0, 0, 0.3517], ["Mg", "4d", 0, 0.5, 0.25]]}}, "notes_on_the_results": {"notes": ["Only some starts reach its moments, and DFT often gives such a metal moments that the real one lacks, so this one's may not be real.", "In its magnetic order, a distortion strains the crystal by up to 0.7%, which is averaged out in the structure that is given."]}, "run_times": {"relaxation_and_ground_state": ["The learned potential PET-MAD, first guess at the structure, which DFT may not use (8 atoms): 8 s on 4 vCPUs (AMD EPYC).", "r²SCAN single point, 11 runs: from 7 s (8 atoms, 147 k-points, light settings) to 51 s (16 atoms, 64 k-points, spin-polarised, light settings) on 4 vCPUs, summing to 3.7 min.", "r²SCAN single point, 4 runs (16 atoms, spin-polarised, light settings): from 18 s (100 k-points) to 22 s (64 k-points) on 16 vCPUs (AMD EPYC), summing to 81 s.", "r²SCAN relaxation, 7 runs: from 10 s (8 atoms, 147 k-points, spin-polarised, 6 steps) to 44 s (16 atoms, 160 k-points, spin-polarised, 2 steps) on 16 vCPUs (AMD EPYC), summing to 2.7 min.", "r²SCAN single point with band energies (16 atoms, 160 k-points, bands at 96 k-points, spin-polarised): 66 s on 16 vCPUs (AMD EPYC).", "Together these used 98 vCPU-minutes."]}}